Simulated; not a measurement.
{"formula": "Mg5In3", "space_group": "Cmmm", "property": "orbital make-up of the electronic states", "method": {"name": "r²SCAN, with Löwdin's projections of the states", "program": "our DFT code", "known_error": "In our tests on 61 crystals, our DFT code and VASP agreed within 0.05 eV on a centre and 1 point on a share nine times in ten, but another choice of orbitals often changes a share by 10 to 60% of itself, and typically moves a centre by 0.1 eV, or by 0.3 for an early metal's d and 0.7 for a metal's p."}, "notes": ["Our DFT code projects the states on free atoms' orbitals, made orthogonal by Löwdin's method, and our own script averages over energy, so counts and shares are approximate.", "A shell's centre is the mean energy of the middle 80% of its filled states, over all its element's atoms, and its marks are the means around their 10% and 90% points. Its count includes its share of the bonds, so a formally empty shell has one too.", "Energies are from the Fermi level, and states are counted down to −17 eV. A shell may have gaps between its marks, so its centre is a mean and needn't be a level. Weight in a distant band can pull a mark far out, and the centre too.", "Densities of states are of both spins, and are converged to about 5%, except beside narrow peaks and in dips. Those at the Fermi level are averaged over about 0.1 eV, so beside a steep edge they take in its tail.", "The rest of the states lies in shells that aren't named, such as most elements' outer s, or in no orbital, as between the atoms. Most metals' empty p shells aren't projected on, so their neighbours' counts and shares take in part of that weight.", "These states are calculated without spin–orbit coupling, which would split In 5p."], "values": {"filled_shells": {"In 5s": {"electrons_per_atom": 1.6, "centre_eV": -5.43, "lower_mark_eV": -8.1, "upper_mark_eV": -1.5}, "In 5p": {"electrons_per_atom": 3.1, "centre_eV": -2.74, "lower_mark_eV": -6.1, "upper_mark_eV": -0.6}}, "states_at_the_fermi_level_per_eV_per_atom": 0.37, "mean_states_per_eV_per_atom_in_ranges_from_the_fermi_level": {"−1.5 to 0 eV": 0.37, "−0.3 to 0 eV": 0.39, "0 to 0.3 eV": 0.34, "0 to 1.5 eV": 0.37}, "shares_at_the_fermi_level_percent": {"In 5p": 53, "In 5s": 8, "the rest": 39}, "states_at_the_fermi_level_per_eV_per_atom_of_its_element": {"In 5s": 0.085, "In 5p": 0.53}}, "structure": {"cell": {"a": 8.743, "b": 9.122, "c": 4.517}, "sites": [["Mg", "2a", 0, 0, 0], ["Mg", "4e", 0.25, 0.25, 0], ["Mg", "4h", 0.2627, 0, 0.5], ["In", "2b", 0.5, 0, 0], ["In", "4j", 0, 0.231, 0.5]], "relaxed_in": "r²SCAN", "starting_structure": "a calculated one from the Alexandria database"}, "ground_state": {"method": "r²SCAN", "program": "our DFT code", "energy_above_hull_meV_per_atom": 5, "magnetic_order": "none"}, "notes_on_the_results": {"notes": ["Within 1.5 eV of the Fermi level the density of states, per eV and atom and averaged over about 0.1 eV, is highest (0.42) at +0.95 eV. Within 1.5 eV of the Fermi level it is lowest (0.33) at +0.30 eV."]}, "run_times": {"this_property": ["Our DFT code, r²SCAN single point with density of states (8 atoms, 288 k-points, 1,815-point k-mesh for the density of states): 15 s on 16 vCPUs (AMD EPYC)."]}}